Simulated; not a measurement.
{"formula": "SrAg3Ga3", "space_group": "R-3m", "property": "orbital make-up of the electronic states", "method": {"name": "r²SCAN, with Löwdin's projections of the states", "program": "our DFT code", "known_error": "In our tests on 61 crystals, our DFT code and VASP agreed within 0.05 eV on a centre and 1 point on a share nine times in ten, but another choice of orbitals often changes a share by 10 to 60% of itself, and typically moves a centre by 0.1 eV, or by 0.3 for an early metal's d and 0.7 for a metal's p."}, "notes": ["Our DFT code projects the states on free atoms' orbitals, made orthogonal by Löwdin's method, and our own script averages over energy, so counts and shares are approximate.", "A shell's centre is the mean energy of the middle 80% of its filled states, over all its element's atoms, and its marks are the means around their 10% and 90% points. Its count includes its share of the bonds, so a formally empty shell has one too.", "Energies are from the Fermi level, and states are counted down to −12 eV, or −17 for Ga 4s and Ga 4p. A shell may have gaps between its marks, so its centre is a mean and needn't be a level. Weight in a distant band can pull a mark far out, and the centre too.", "Densities of states are of both spins, and are converged to about 5%, except beside narrow peaks and in dips. Those at the Fermi level are averaged over about 0.1 eV, so beside a steep edge they take in its tail.", "The rest of the states lies in shells that aren't named, such as most elements' outer s, or in no orbital, as between the atoms. Most metals' empty p shells aren't projected on, so their neighbours' counts and shares take in part of that weight.", "The empty d shell of Sr is projected on for the shares, and not for the counts.", "The d shell of Sr is wide enough to take in part of the neighbours' states, so its weight at the Fermi level can be too high."], "structure": {"cell": {"a": 7.449, "c": 17.879}, "sites": [["Sr", "6c", 0, 0, 0.1276], ["Ag", "18h", 0.1282, 0.8718, 0.6931], ["Ga", "18h", 0.1227, 0.8773, 0.4365]], "relaxed_in": "r²SCAN", "starting_structure": "a calculated one from the Alexandria database"}, "values": {"filled_shells": {"Ag 4d": {"electrons_per_atom": 9.8, "centre_eV": -5.15, "lower_mark_eV": -6.2, "upper_mark_eV": -4.1}, "Ga 4s": {"electrons_per_atom": 1.3, "centre_eV": -6.1, "lower_mark_eV": -9.9, "upper_mark_eV": -1.6}, "Ga 4p": {"electrons_per_atom": 2.4, "centre_eV": -3.27, "lower_mark_eV": -7.7, "upper_mark_eV": -0.5}}, "states_at_the_fermi_level_per_eV_per_atom": 0.24, "mean_states_per_eV_per_atom_in_ranges_from_the_fermi_level": {"−1.5 to 0 eV": 0.36, "−0.3 to 0 eV": 0.37, "0 to 0.3 eV": 0.26, "0 to 1.5 eV": 0.3}, "shares_at_the_fermi_level_percent": {"Ga 4p": 42, "Sr 4d": 23, "Ga 4s": 8, "Ag 4d": 6, "the rest": 21}, "states_at_the_fermi_level_per_eV_per_atom_of_its_element": {"Sr 4d": 0.39, "Ag 4d": 0.035, "Ga 4s": 0.046, "Ga 4p": 0.24}}, "ground_state": {"method": "r²SCAN", "program": "our DFT code", "energy_above_hull_meV_per_atom": 95, "magnetic_order": "none"}, "notes_on_the_results": {"notes": ["Within 1.5 eV of the Fermi level the density of states, per eV and atom and averaged over about 0.1 eV, is highest (0.46) at −1.30 eV. It stays above half of that from −2.48 to −0.93 eV, which reaches beyond those 1.5 eV. Within 1.5 eV of the Fermi level it is lowest (0.22) at −0.90 eV."]}, "run_times": {"this_property": ["Our DFT code, r²SCAN single point with density of states, 2 runs (14 atoms, 6×6×6 k-mesh, 11×11×11 k-mesh for the density of states): 47 to 56 s each on 16 vCPUs (Intel Xeon).", "Of these, the runs added for the analysis of the shells (methods run: r²SCAN) used 15 vCPU-minutes.", "Of these, the runs added for the analysis of the Fermi level (methods run: r²SCAN) used 13 vCPU-minutes.", "A calculation may also rest on runs that weren't added for it."]}}